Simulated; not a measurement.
{"formula": "LaPd2", "space_group": "Cmcm", "property": "relaxed structure and formation energy", "method": {"name": "r²SCAN", "program": "dft", "known_error": "On alloys and other crystals with few anions or none in our tests, it missed measured formation enthalpies by 0.05 eV per atom and volumes by 1.5% on average. Its competing phases and elements may have used any of our builds. Put on one zero, their energies agreed within 0.13 meV per atom in nine of ten, but about one magnetic run in fifty ended in another state."}, "notes": ["A learned potential took the relaxation's first steps, and DFT finished it. No distortion of lower symmetry was looked for, except any that an order of spins or orbitals brings, so the crystal may be unstable against one.", "The hull is built from a list of measured and predicted phases of these elements, in the same method. Most of those were relaxed by a learned potential and then loosely by DFT, which in a few left the potential's cell as it was.", "In our tests the cohesive energies of 22 transition metals missed by 0.4 eV per atom on average, and a compound carries its elements' errors in proportion.", "The states at the Fermi level are averaged over about 0.1 eV.", "A label such as Pd1 counts that element's sites, in the structure's order."], "values": {"formation_energy_eV_per_atom": -0.838, "energy_above_hull_meV_per_atom": 22, "cohesive_energy_eV_per_atom": 4.88, "band_gap_eV": 0.0, "states_at_fermi_level_per_eV_per_atom": 0.43, "unenhanced_sommerfeld_coefficient_mJ_per_K2_per_mol_of_atoms": 1.01, "density_g_per_cm3": 9.18, "volume_Å3_per_atom": 21.21, "magnetic_order": "none", "dimensions_of_bonding": 3, "is_polar": false, "nearest_neighbours_Å": {"Pd–Pd": 2.83, "La–Pd": 2.92}, "neighbours": {"La": "11 Pd (9 at 2.92 to 3.17 and 2 at 3.58 Å) and 4 La at 3.90 Å", "Pd1": "6 Pd (4 at 2.83 and 2 at 2.91 Å) and 6 La (4 at 3.17 and 2 at 3.58 Å)", "Pd2": "4 Pd at 2.83 Å and 5 La (1 at 2.92, 2 at 2.99 and 2 at 3.05 Å)"}, "lowest_mixture_of_other_formulas": [{"formula": "La3Pd5", "space_group": "Fdd2", "share_of_atoms": 0.667, "formation_energy_eV_per_atom": -0.879, "structure_is_by_analogy": true}, {"formula": "LaPd3", "space_group": "Pm-3m", "share_of_atoms": 0.333, "formation_energy_eV_per_atom": -0.82, "structure_is_from": "the Materials Project"}], "energy_above_that_mixture_meV_per_atom": 22}, "structure": {"cell": {"a": 4.317, "b": 10.148, "c": 5.811}, "sites": [["La", "4c", 0, 0.322, 0.25], ["Pd", "4a", 0, 0, 0], ["Pd", "4c", 0, 0.6093, 0.25]], "relaxed_in": "r²SCAN", "before_relaxation": {"source": "a calculated one from the Alexandria database", "space_group": "Cmcm", "cell": {"a": 4.348, "b": 10.158, "c": 5.86}, "sites": [["La", "4c", 0, 0.322, 0.25], ["Pd", "4a", 0, 0, 0], ["Pd", "4c", 0, 0.6109, 0.25]]}}, "notes_on_the_results": {"notes": ["The formation energy is relative to double hcp La and fcc Pd (ferromagnetic in r²SCAN, unlike the real metal; the moments lower that metal by about 10 meV per Pd atom).", "Learned potentials relaxed some other structures of this formula and put them higher, and DFT didn't calculate them, so one may still be lower. The nearest are in space groups Fd-3m and I4/mmm, and are estimated to lie about 40 and 240 meV per atom higher.", "The relaxed crystal is itself among the listed phases, one from Alexandria.", "No lower state came from starting with parallel or opposed spins."]}, "run_times": {"relaxation_and_ground_state": ["The learned potential PET-MAD, first guess at the structure, which DFT may not use (6 atoms): 16 s on 4 vCPUs (Intel Xeon).", "r²SCAN single point, 10 runs: from 9 s (6 atoms, 240 k-points, light settings) to 31 s (12 atoms, 120 k-points, spin-polarised, light settings) on 4 vCPUs (AMD EPYC), summing to 2.7 min.", "r²SCAN single point, 2 runs (12 atoms, 144 k-points, spin-polarised, light settings): 12 to 16 s each on 16 vCPUs (AMD EPYC).", "r²SCAN relaxation (6 atoms, 300 k-points, 9 steps): 22 s on 4 vCPUs (AMD EPYC).", "r²SCAN single point with band energies (6 atoms, 384 k-points, bands at 302 k-points): 11 s on 16 vCPUs (AMD EPYC).", "Together these used 24 vCPU-minutes."]}}